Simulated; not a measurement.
{"material": "amorphous SiO₂/largely crystalline HfO₂ with an oxide layer of 75% Eu and 25% Ga", "family": "dipole layers between amorphous silica and largely crystalline hafnia", "design": {"dopant": "Ga", "codopant": "Eu", "share": 75}, "added_cations_1e14_per_cm2": {"Eu": 5.44, "Ga": 1.81}, "method": "Learned potentials made this structure. NEP89 quenched the two films, and PET-MAD relaxed them, and then, with every mass set to 25 u, melted the middle of the stack at 5000 K, held it at 3200 K for 4.5 ps, cooled it to 1400 K in 9 ps and then to 100 K, and relaxed it. r²SCAN in VASP at 420 eV (PAW, Γ point, dipole correction) then relaxed it for up to 12 steps, towards 0.12 eV/Å. Atoms tagged 0 stayed where the potentials put them, and those tagged 2 moved as one body. A threshold shift is the vacuum step of a blank, which is the same stack with a layer of HfO₂, less this stack's. The learned potential is poor for open 4f shells, so it melted Y in place of Eu, and only the DFT relaxation tells the two apart. There Eu is trivalent, with its 4f electrons held in the core, so their levels are left out of the gap. Our DFT code has no PAW file of Eu, Gd or Yb with 4f in the core, so VASP calculated these cells. The undoped ones are our DFT code's.", "check_against_measurements": "This method missed its check: for six elements, differences between mean shifts were 0.32 V off, where 0.25 was allowed and predicting no change gives 0.44. That supports a large change's direction, and not its size. The other quantities are unchecked. No measured shift was compared for Eu. No measured shift was compared for Ga.", "limits": "There is no silicon channel, gate metal or fixed charge, and the layer was put at the interface by hand. The potentials have no explicit long-range electrostatics. PET-MAD's energies favour large dipoles more than r²SCAN's do, so it probably exaggerates differences between layers. The slab's free faces can set its gap. The melt's height is fixed by an assumed volume for each oxide, which the added thickness mostly repeats.", "note": "This is one small glass. Its step scatters from glass to glass by 0.6 to 1.2 V, depending on the layer, so only the mean of many is a prediction. A state's shares are of its weight inside VASP's PAW spheres, and another division would give other shares.", "zero_of_the_shifts": "The blank only adds HfO₂ to HfO₂, which should shift nothing, yet its vacuum step lies 0.26 ± 0.05 V from that of the stack with no layer, for an unknown cause. So the zero of these shifts is unsure by about that much, and those from the blank were mostly more negative than the measured ones.", "threshold_shift_of_all_cells_V": {"mean": -0.338, "standard_error": 0.074, "cells": 128, "mean_from_the_stack_with_no_layer": -0.073}, "r2SCAN": {"vacuum_step_hafnia_less_silica_eV": 0.257, "slab_gap_eV": 3.086, "highest_filled_state_shares": {"O": 0.94, "Si": 0.0, "Hf": 0.06, "Eu": 0.0, "Ga": 0.0}, "lowest_empty_state_shares": {"O": 0.34, "Si": 0.05, "Hf": 0.1, "Eu": 0.29, "Ga": 0.22}, "threshold_shift_V": -2.256, "largest_force_left_eV_per_angstrom": 0.096, "dopants": {"Eu": {"effective_coordination_number": 5.23, "oxygen_bond_angstrom": 2.312, "share_of_its_oxygens_on_Si": 0.3, "share_of_its_oxygens_on_Hf": 0.67}, "Ga": {"effective_coordination_number": 3.96, "oxygen_bond_angstrom": 1.875, "share_of_its_oxygens_on_Si": 0.5, "share_of_its_oxygens_on_Hf": 0.38}}, "Si_O_Si_bridges": 44, "oxygens_on_one_Si": 8, "O_O_bonds": 0}, "HSE06_on_that_structure": {"slab_gap_eV": 4.129}, "structure_from_the_learned_potentials": {"cell_angstrom": [10.5, 10.5, 29.0], "elements": "O O O O Si O O Si O O O Si O O Si O O Si O O O O O O O O O O Si O Si O Si O O Si O Si O O O O Si O Si O O Si O O Si Si Si O O Si O O O O O Si Si O Si Si O Si Si Si O O O O O O O O O O O Hf Hf O Hf Hf O O O O O O O O O O O O O Hf O Hf O Hf O O O Hf O O O O Hf O O O O O Hf O Hf O Hf Hf Hf Hf Hf Hf Hf Hf O O O Hf Hf O O Hf O O O Hf O Hf Eu O O O Ga O O O O O Ga O O Eu O Eu Eu Eu O Eu", "tags": "10111101010011110011001101001001100010001001010101010111000000010100100111211111222121211122212122222212121112221111221211211111212212222222111211111111111111111111", "positions_angstrom": [[1.019, 1.665, 10.024], [8.316, 8.392, 5.39], [4.654, 5.852, 17.738], [1.622, 0.71, 12.617], [1.287, 1.907, 11.601], [9.008, 4.64, 12.468], [6.318, 6.711, 5.212], [3.353, 3.704, 12.697], [1.421, 1.264, 5.466], [6.781, 0.453, 10.184], [6.534, 1.057, 5.89], [5.37, 5.598, 5.903], [4.975, 9.082, 10.212], [4.58, 5.562, 9.69], [9.283, 7.577, 10.622], [10.317, 2.436, 12.144], [9.181, 1.003, 5.532], [1.27, 0.757, 8.762], [8.686, 7.32, 12.155], [7.825, 2.461, 11.477], [0.269, 9.429, 5.666], [5.67, 9.144, 5.698], [7.592, 5.867, 14.179], [2.805, 7.344, 8.947], [2.613, 5.385, 7.506], [6.763, 5.624, 11.493], [7.86, 4.992, 8.068], [8.038, 2.604, 7.248], [5.162, 5.681, 11.213], [3.978, 0.631, 5.666], [2.709, 4.539, 6.122], [8.98, 6.194, 9.903], [4.158, 8.56, 11.522], [3.137, 3.019, 6.42], [5.168, 0.045, 7.964], [8.206, 8.943, 8.291], [1.422, 9.701, 9.252], [0.126, 0.5, 6.049], [1.202, 4.577, 5.53], [2.591, 0.856, 7.836], [2.358, 3.106, 11.577], [9.595, 8.329, 7.712], [6.825, 8.054, 5.973], [4.744, 7.103, 11.902], [2.78, 1.459, 6.335], [4.262, 1.064, 10.436], [8.992, 4.563, 5.728], [7.926, 5.899, 12.598], [10.44, 6.802, 5.738], [6.215, 0.852, 12.759], [10.389, 5.257, 6.211], [1.797, 8.27, 9.874], [3.793, 6.082, 8.347], [0.378, 7.711, 10.461], [9.507, 3.723, 9.936], [7.405, 0.904, 11.633], [3.939, 5.173, 5.235], [8.042, 10.459, 7.725], [7.034, 8.044, 7.602], [0.086, 0.824, 7.661], [4.993, 6.322, 7.304], [9.786, 8.22, 6.096], [7.77, 4.099, 6.718], [8.399, 8.75, 9.895], [9.235, 4.966, 8.937], [5.277, 0.081, 9.609], [6.305, 4.276, 6.06], [5.329, 0.082, 6.341], [9.154, 3.353, 11.464], [7.97, 1.132, 6.613], [10.423, 5.112, 7.845], [2.588, 8.482, 11.272], [8.497, 10.342, 15.274], [7.091, 3.863, 19.562], [5.718, 7.13, 23.734], [9.465, 7.392, 19.967], [4.87, 4.856, 15.287], [4.595, 3.66, 20.082], [4.548, 0.524, 19.956], [10.272, 4.171, 17.194], [8.481, 1.879, 21.972], [1.761, 8.876, 23.36], [4.347, 0.127, 22.261], [3.418, 7.627, 14.841], [9.594, 3.629, 22.261], [0.43, 7.719, 16.089], [5.759, 5.374, 21.778], [2.702, 1.076, 16.276], [4.848, 2.017, 17.816], [4.594, 7.009, 20.096], [8.16, 7.125, 23.787], [2.908, 0.127, 23.785], [3.232, 5.377, 21.973], [10.118, 8.85, 17.781], [0.467, 7.129, 23.732], [7.507, 1.665, 18.398], [5.718, 3.626, 23.736], [0.51, 8.875, 21.776], [2.909, 3.626, 23.788], [1.76, 5.376, 23.36], [8.159, 0.126, 23.785], [7.013, 8.876, 23.362], [4.053, 9.178, 17.687], [1.761, 1.875, 23.361], [10.484, 2.433, 15.064], [0.509, 5.377, 21.774], [9.774, 0.078, 20.101], [0.501, 8.813, 19.728], [2.063, 2.315, 18.612], [3.231, 1.878, 21.972], [8.483, 8.876, 21.971], [8.48, 5.378, 21.97], [6.357, 5.783, 16.183], [7.053, 6.142, 18.287], [0.853, 9.367, 15.004], [9.139, 6.79, 16.522], [8.159, 3.628, 23.788], [5.759, 1.869, 21.779], [2.843, 5.788, 15.282], [0.508, 1.868, 21.776], [5.86, 2.096, 19.605], [6.349, 7.785, 15.738], [7.011, 1.875, 23.363], [3.453, 7.37, 18.458], [3.337, 0.677, 18.347], [1.108, 2.695, 16.725], [0.51, 1.675, 19.736], [8.631, 3.389, 18.311], [4.346, 3.628, 22.265], [5.635, 5.334, 19.618], [2.909, 7.126, 23.786], [5.759, 8.875, 21.778], [1.752, 10.385, 19.322], [9.597, 0.128, 22.259], [7.012, 5.377, 23.363], [3.231, 8.877, 21.971], [0.468, 3.629, 23.73], [4.346, 7.129, 22.262], [5.719, 0.128, 23.734], [0.468, 0.127, 23.732], [9.781, 3.3, 19.989], [8.438, 7.511, 18.282], [2.034, 6.973, 16.992], [9.597, 7.128, 22.259], [9.477, 4.752, 15.235], [8.512, 0.011, 12.42], [4.618, 4.379, 11.974], [0.723, 6.116, 14.929], [4.436, 0.996, 12.257], [1.923, 7.511, 19.614], [5.344, 10.346, 15.467], [7.201, 9.112, 18.014], [3.942, 2.333, 13.475], [4.302, 9.63, 12.783], [5.73, 9.13, 16.849], [7.64, 4.208, 16.517], [2.596, 3.914, 16.252], [6.909, 9.568, 14.114], [10.091, 1.716, 17.866], [8.703, 0.13, 17.426], [4.339, 2.686, 15.814], [10.194, 0.569, 13.924], [2.598, 4.743, 13.605], [3.098, 9.679, 14.787]]}, "structure_after_r2SCAN": {"cell_angstrom": [10.5, 10.5, 29.0], "elements": "O O O O Si O O Si O O O Si O O Si O O Si O O O O O O O O O O Si O Si O Si O O Si O Si O O O O Si O Si O O Si O O Si Si Si O O Si O O O O O Si Si O Si Si O Si Si Si O O O O O O O O O O O Hf Hf O Hf Hf O O O O O O O O O O O O O Hf O Hf O Hf O O O Hf O O O O Hf O O O O O Hf O Hf O Hf Hf Hf Hf Hf Hf Hf Hf O O O Hf Hf O O Hf O O O Hf O Hf Eu O O O Ga O O O O O Ga O O Eu O Eu Eu Eu O Eu", "tags": "10111101010011110011001101001001100010001001010101010111000000010100100111211111222121211122212122222212121112221111221211211111212212222222111211111111111111111111", "positions_angstrom": [[0.986, 1.658, 10.012], [8.316, 8.392, 5.39], [4.541, 6.074, 17.542], [1.735, 0.813, 12.579], [1.318, 1.983, 11.556], [8.961, 4.713, 12.43], [6.318, 6.711, 5.212], [3.325, 3.808, 12.575], [1.421, 1.264, 5.466], [6.737, 0.567, 10.12], [6.534, 1.057, 5.89], [5.37, 5.598, 5.903], [5.029, 9.088, 10.194], [4.558, 5.54, 9.665], [9.311, 7.607, 10.591], [10.352, 2.512, 12.116], [9.181, 1.003, 5.532], [1.27, 0.757, 8.762], [8.697, 7.371, 12.1], [7.829, 2.551, 11.441], [0.269, 9.429, 5.666], [5.67, 9.144, 5.698], [7.416, 6.024, 14.026], [2.824, 7.357, 8.936], [2.613, 5.385, 7.506], [6.781, 5.698, 11.327], [7.86, 4.992, 8.068], [8.038, 2.604, 7.248], [5.171, 5.705, 11.163], [3.978, 0.631, 5.666], [2.709, 4.539, 6.122], [9.012, 6.23, 9.857], [4.188, 8.588, 11.502], [3.137, 3.019, 6.42], [5.168, 0.045, 7.964], [8.206, 8.943, 8.291], [1.418, 9.7, 9.219], [0.126, 0.5, 6.049], [1.202, 4.577, 5.53], [2.591, 0.856, 7.836], [2.359, 3.203, 11.421], [9.595, 8.329, 7.712], [6.825, 8.054, 5.973], [4.729, 7.11, 11.863], [2.78, 1.459, 6.335], [4.168, 1.047, 10.365], [8.992, 4.563, 5.728], [7.873, 5.987, 12.495], [10.44, 6.802, 5.738], [6.127, 1.034, 12.668], [10.389, 5.257, 6.211], [1.817, 8.288, 9.86], [3.793, 6.082, 8.347], [0.404, 7.732, 10.45], [9.546, 3.749, 9.931], [7.338, 1.015, 11.574], [3.939, 5.173, 5.235], [8.042, 10.459, 7.725], [7.034, 8.044, 7.602], [0.086, 0.824, 7.661], [4.993, 6.322, 7.304], [9.786, 8.22, 6.096], [7.77, 4.099, 6.718], [8.41, 8.781, 9.886], [9.235, 4.966, 8.937], [5.251, 0.102, 9.592], [6.305, 4.276, 6.06], [5.329, 0.082, 6.341], [9.168, 3.414, 11.458], [7.97, 1.132, 6.613], [10.423, 5.112, 7.845], [2.617, 8.552, 11.24], [8.335, 10.54, 15.185], [6.879, 4.077, 19.407], [5.485, 7.393, 23.517], [9.275, 7.636, 19.796], [4.721, 5.075, 15.11], [4.387, 3.918, 19.873], [4.322, 0.758, 19.797], [10.111, 4.407, 17.067], [8.247, 2.141, 21.754], [1.527, 9.138, 23.143], [4.114, 0.39, 22.044], [3.272, 7.803, 14.683], [9.361, 3.891, 22.044], [0.279, 7.824, 15.951], [5.525, 5.636, 21.561], [2.482, 1.296, 16.162], [4.648, 2.206, 17.694], [4.376, 7.222, 19.887], [7.926, 7.387, 23.569], [2.675, 0.389, 23.567], [2.998, 5.64, 21.755], [9.975, 8.986, 17.61], [0.234, 7.391, 23.515], [7.296, 1.919, 18.264], [5.485, 3.889, 23.518], [0.277, 9.137, 21.558], [2.675, 3.889, 23.571], [1.526, 5.639, 23.143], [7.926, 0.388, 23.567], [6.779, 9.138, 23.144], [3.808, 9.38, 17.512], [1.527, 2.137, 23.143], [10.33, 2.64, 14.953], [0.275, 5.64, 21.557], [9.546, 0.329, 19.854], [0.315, 9.061, 19.546], [1.881, 2.56, 18.464], [2.998, 2.14, 21.754], [8.249, 9.138, 21.754], [8.246, 5.64, 21.753], [6.186, 5.97, 16.054], [6.939, 6.296, 18.126], [0.686, 9.481, 14.902], [8.972, 6.961, 16.329], [7.926, 3.89, 23.57], [5.525, 2.131, 21.561], [2.701, 5.964, 15.078], [0.275, 2.13, 21.559], [5.65, 2.345, 19.455], [6.159, 7.97, 15.628], [6.778, 2.137, 23.145], [3.261, 7.557, 18.266], [3.122, 0.901, 18.208], [0.97, 2.944, 16.61], [0.303, 1.931, 19.554], [8.427, 3.633, 18.16], [4.112, 3.89, 22.047], [5.46, 5.558, 19.446], [2.675, 7.389, 23.568], [5.526, 9.137, 21.56], [1.52, 10.654, 19.159], [9.364, 0.39, 22.042], [6.778, 5.639, 23.145], [2.998, 9.139, 21.754], [0.235, 3.891, 23.513], [4.113, 7.391, 22.044], [5.485, 0.39, 23.516], [0.234, 0.389, 23.515], [9.568, 3.556, 19.811], [8.29, 7.68, 18.104], [1.893, 7.062, 16.808], [9.363, 7.39, 22.042], [9.332, 4.876, 15.059], [8.423, 0.084, 12.324], [4.676, 4.39, 11.925], [0.602, 6.288, 14.723], [4.332, 1.059, 12.19], [1.731, 7.781, 19.384], [5.197, 10.566, 15.382], [7.008, 9.237, 17.898], [3.843, 2.43, 13.374], [4.363, 9.678, 12.726], [5.528, 9.324, 16.755], [7.422, 4.362, 16.349], [2.443, 4.131, 16.056], [6.754, 9.654, 14.024], [9.906, 2.003, 17.699], [8.529, 0.336, 17.39], [4.261, 2.875, 15.673], [10.062, 0.698, 13.892], [2.544, 4.9, 13.386], [2.923, 9.902, 14.651]]}, "run_times": ["melt and quench of 2 cells with the learned potential PET-MAD, 64 runs (164 atoms): 2,820 to 4,438 s each on 4 vCPUs (AMD EPYC, Intel Xeon).", "r²SCAN relaxation in VASP, 128 runs (164 atoms): 998 to 4,667 s each on 16 vCPUs (AMD EPYC, Intel Xeon).", "HSE06 single point in VASP, 4 runs (164 atoms): 1,735 to 1,908 s each on 16 vCPUs (AMD EPYC, Intel Xeon)."]}